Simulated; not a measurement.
{"formula": "C14H11ClN4O2S", "space_group": "P-1", "property": "orbital make-up of the electronic states", "method": {"name": "r²SCAN+rVV10, with Löwdin's projections of the states", "program": "our DFT code", "known_error": "In our tests on 61 crystals, our DFT code and VASP agreed within 0.05 eV on a centre and 1 point on a share nine times in ten, but another choice of orbitals often changes a share by 10 to 60% of itself, and typically moves a centre by 0.1 eV, or by 0.3 for an early metal's d and 0.7 for a metal's p."}, "notes": ["Our DFT code projects the states on free atoms' orbitals, made orthogonal by Löwdin's method, and our own script averages over energy, so counts and shares are approximate.", "A shell's centre is the mean energy of the middle 80% of its filled states, over all its element's atoms, and its marks are the means around their 10% and 90% points. Its count includes its share of the bonds, so a formally empty shell has one too.", "Energies are from the valence-band top, and states are counted down to −12 eV. A shell may have gaps between its marks, so its centre is a mean and needn't be a level. Weight in a distant band can pull a mark far out, and the centre too.", "The shares of the highest filled and the lowest empty state are means over any states that are degenerate with them. Those within 0.3 eV can differ, since a flatter band nearby can outweigh that state.", "The rest of the states lies in shells that aren't named, such as most elements' outer s, or in no orbital, as between the atoms.", "The remaining notes are on the crystal's structure and ground state.", "In a crystal of molecules, the gap in r²SCAN+rVV10 was typically 35 to 45% narrower than by G₀W₀ in our tests."], "caution": "Some of these results are doubtful; see the notes after them.", "structure": {"cell": {"a": 7.63, "b": 9.041, "c": 11.112, "alpha": 98.13, "beta": 94.86, "gamma": 115.12}, "sites": [["C", "2i", 0.0477, 0.0287, 0.2821], ["C", "2i", 0.0843, 0.2685, 0.431], ["C", "2i", 0.1123, 0.8101, 0.5614], ["C", "2i", 0.1484, 0.051, 0.7085], ["C", "2i", 0.1505, 0.5558, 0.8627], ["C", "2i", 0.165, 0.1881, 0.3522], ["C", "2i", 0.1515, 0.7075, 0.8601], ["C", "2i", 0.2324, 0.9721, 0.6302], ["C", "2i", 0.2302, 0.5248, 0.9707], ["C", "2i", 0.2348, 0.8355, 0.9651], ["C", "2i", 0.3061, 0.3561, 0.0772], ["C", "2i", 0.3089, 0.6553, 0.0772], ["C", "2i", 0.3128, 0.8115, 0.0723], ["C", "2i", 0.3766, 0.4837, 0.1856], ["H", "2i", 0.1097, 0.967, 0.2205], ["H", "2i", 0.0924, 0.729, 0.776], ["H", "2i", 0.1776, 0.7471, 0.5035], ["H", "2i", 0.1751, 0.393, 0.4842], ["H", "2i", 0.2382, 0.1747, 0.763], ["H", "2i", 0.2368, 0.9551, 0.9598], ["H", "2i", 0.3129, 0.2391, 0.079], ["H", "2i", 0.3777, 0.9104, 0.1531], ["H", "2i", 0.5094, 0.161, 0.6787], ["H", "2i", 0.4906, 0.9807, 0.5894], ["H", "2i", 0.484, 0.5603, 0.3701], ["O", "2i", 0.4552, 0.1862, 0.249], ["O", "2i", 0.4704, 0.6559, 0.5367], ["N", "2i", 0.2345, 0.3769, 0.9732], ["N", "2i", 0.3795, 0.6297, 0.1844], ["N", "2i", 0.4246, 0.0517, 0.619], ["N", "2i", 0.4531, 0.4655, 0.2973], ["S", "2i", 0.4124, 0.2877, 0.3421], ["Cl", "2i", 0.0539, 0.4016, 0.7316]], "relaxed_in": "r²SCAN+rVV10", "starting_structure": "a measured one from the Crystallography Open Database"}, "values": {"filled_shells": {"C 2p": {"electrons_per_atom": 2.7, "centre_eV": -5.25, "lower_mark_eV": -9.7, "upper_mark_eV": -1.2}, "H 1s": {"electrons_per_atom": 0.6, "centre_eV": -6.49, "lower_mark_eV": -10.0, "upper_mark_eV": -3.6}, "O 2p": {"electrons_per_atom": 4.8, "centre_eV": -4.24, "lower_mark_eV": -7.7, "upper_mark_eV": -2.7}, "N 2p": {"electrons_per_atom": 3.6, "centre_eV": -4.93, "lower_mark_eV": -9.5, "upper_mark_eV": -0.9}, "S 3p": {"electrons_per_atom": 1.5, "centre_eV": -7.98, "lower_mark_eV": -10.8, "upper_mark_eV": -4.7}, "Cl 3p": {"electrons_per_atom": 5.0, "centre_eV": -3.49, "lower_mark_eV": -6.7, "upper_mark_eV": -1.6}}, "shares_within_0.3_eV_of_the_valence_band_top_percent": {"C 2p": 54, "N 2p": 39, "O 2p": 3, "the rest": 2}, "shares_within_0.3_eV_of_the_conduction_band_bottom_percent": {"C 2p": 53, "N 2p": 41, "Cl 3p": 1, "the rest": 4}, "shares_of_the_highest_filled_state_percent": {"C 2p": 53, "N 2p": 40, "O 2p": 3, "Cl 3p": 1, "the rest": 2}, "shares_of_the_lowest_empty_state_percent": {"C 2p": 55, "N 2p": 38, "Cl 3p": 1, "the rest": 5}}, "ground_state": {"method": "r²SCAN+rVV10", "program": "our DFT code", "energy_above_hull_meV_per_atom": 272, "magnetic_order": "none"}, "notes_on_the_results": {"notes": ["What a shell has below the lowest energy that is counted, as in the 2s bands of N, O and F, is left out, so its count can be short. That limit may run through a band here, so the marks and centres of H 1s and S 3p may depend on it.", "The remaining notes are on the crystal's structure and ground state.", "Its volume ends 6% smaller than in the measured structure from which it began. The calculation leaves out thermal and zero-point expansion."]}, "run_times": {"this_property": ["Our DFT code, r²SCAN+rVV10 single point with density of states (66 atoms, 36 k-points, 280-point k-mesh for the density of states): 2.6 min on 16 vCPUs (AMD EPYC)."]}}